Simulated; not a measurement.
{"formula": "TiSi2", "space_group": "Pnma", "property": "orbital make-up of the electronic states", "method": {"name": "r²SCAN, with Löwdin's projections of the states", "program": "our DFT code", "known_error": "In our tests on 61 crystals, our DFT code and VASP agreed within 0.05 eV on a centre and 1 point on a share nine times in ten, but another choice of orbitals often changes a share by 10 to 60% of itself, and typically moves a centre by 0.1 eV, or by 0.3 for an early metal's d and 0.7 for a metal's p."}, "notes": ["Our DFT code projects the states on free atoms' orbitals, made orthogonal by Löwdin's method, and our own script averages over energy, so counts and shares are approximate.", "A shell's centre is the mean energy of the middle 80% of its filled states, over all its element's atoms, and its marks are the means around their 10% and 90% points. Its count includes its share of the bonds, so a formally empty shell has one too.", "Energies are from the Fermi level, and states are counted down to −17 eV. A shell may have gaps between its marks, so its centre is a mean and needn't be a level. Weight in a distant band can pull a mark far out, and the centre too.", "Densities of states are of both spins, and are converged to about 5%, except beside narrow peaks and in dips. Those at the Fermi level are averaged over about 0.1 eV, so beside a steep edge they take in its tail.", "The rest of the states lies in shells that aren't named, such as most elements' outer s, or in no orbital, as between the atoms. Most metals' empty p shells aren't projected on, so their neighbours' counts and shares take in part of that weight."], "values": {"filled_shells": {"Ti 3d": {"electrons_per_atom": 3.2, "centre_eV": -2.36, "lower_mark_eV": -6.3, "upper_mark_eV": -0.7}, "Si 3p": {"electrons_per_atom": 2.8, "centre_eV": -4.38, "lower_mark_eV": -9.5, "upper_mark_eV": -1.5}}, "states_at_the_fermi_level_per_eV_per_atom": 0.16, "mean_states_per_eV_per_atom_in_ranges_from_the_fermi_level": {"−1.5 to 0 eV": 0.39, "−0.3 to 0 eV": 0.14, "0 to 0.3 eV": 0.25, "0 to 1.5 eV": 0.51}, "shares_at_the_fermi_level_percent": {"Ti 3d": 72, "Si 3p": 20, "the rest": 9}, "states_at_the_fermi_level_per_eV_per_atom_of_its_element": {"Ti 3d": 0.34, "Si 3p": 0.047}}, "structure": {"cell": {"a": 5.774, "b": 3.525, "c": 8.508}, "sites": [["Ti", "4c", 0.1682, 0.25, 0.124], ["Si", "4c", 0.1294, 0.25, 0.4357], ["Si", "4c", 0.1502, 0.25, 0.8111]], "relaxed_in": "r²SCAN", "starting_structure": "a calculated one from the Open Quantum Materials Database"}, "ground_state": {"method": "r²SCAN", "program": "our DFT code", "energy_above_hull_meV_per_atom": 90, "magnetic_order": "none"}, "notes_on_the_results": {"notes": ["Within 1.5 eV of the Fermi level the density of states, per eV and atom and averaged over about 0.1 eV, is highest (0.75) at the upper end of that range. Within 1.5 eV of the Fermi level it is lowest (0.12) at −0.10 eV.", "The remaining notes are on the crystal's structure and ground state.", "The crystal lies 90 meV per atom above another structure of this formula, one from the Materials Project in space group Cmcm.", "Another structure of this formula, a measured one (COD 1532210) in space group Fddd, lies 67 meV per atom below the crystal."]}, "run_times": {"this_property": ["Our DFT code, r²SCAN single point with density of states (12 atoms, 240 k-points, 1,824-point k-mesh for the density of states): 20 s on 16 vCPUs (AMD EPYC)."]}}